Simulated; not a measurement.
{"formula": "BaPr2MnS5", "space_group": "I4/mcm", "property": "refractive index and optical absorption", "method": {"name": "r²SCAN by independent particles, moved to HSE06's gap, without excitons, local fields, phonons or spin–orbit coupling", "program": "our DFT code", "known_error": "We have no test on magnets or with 4f electrons held in the core, and in our tests on 54 other crystals with direct gaps over 1.2 eV, it missed the refractive index measured below the gap by 3% on average."}, "notes": ["In a magnet one shift for all transitions is crude, and those within an ion's own shell, which colour many such crystals, are missing. The 4f electrons of Pr are held in the core, so every transition from or to them is missing, and the real crystal can absorb light below these onsets.", "The onsets share the error of HSE06's gap. In our tests on eight chalcogenides of divalent manganese, HSE06 missed the measured gap by 0.3 eV on average, and was about 1 eV too narrow in the one oxide.", "Coordinates of k are in the reciprocal axes of the conventional cell.", "The remaining notes are on the crystal's structure and ground state.", "Pr is calculated as trivalent, with its 4f electrons held in the core, so their moment and levels are left out. Its PAW file is pslibrary's, regenerated with an added f projector that was set by agreement with VASP.", "r²SCAN can choose the wrong magnetic order, or give one to a crystal that really has none."], "caution": "The crystal's structure or ground state is in some doubt; see the notes after the results.", "values": {"refractive_index_at_long_wavelengths": 2.55, "electronic_permittivity": 6.51, "refractive_index_at_589_nm": 2.78, "refractive_index_at_589_nm_by_polarisation": {"across c": 2.76, "along c": 2.8}, "birefringence_at_long_wavelengths": 0.023, "birefringence_at_589_nm": 0.038, "abbe_number": null, "onset_of_direct_absorption_at_1_per_μm_eV": 2.42, "onset_above_band_gap_eV": 0.32, "onset_of_direct_absorption_at_10_per_μm_eV": 3.2, "direct_absorption_at_589_nm_per_μm": 0, "efficiency_of_an_ideal_solar_cell_0.5_μm_thick_by_direct_absorption_percent": 14.0}, "structure": {"cell": {"a": 7.963, "c": 13.801}, "sites": [["Ba", "4a", 0, 0, 0.25], ["Pr", "8h", 0.1618, 0.6618, 0], ["Mn", "4b", 0, 0.5, 0.25], ["S", "4c", 0, 0, 0], ["S", "16l", 0.1508, 0.6508, 0.3659]], "relaxed_in": "r²SCAN", "starting_structure": "a measured one from the Crystallography Open Database"}, "ground_state": {"method": "r²SCAN", "program": "our DFT code", "energy_above_hull_meV_per_atom": 0, "magnetic_order_without_4f_moments": "antiferromagnetic"}, "notes_on_the_results": {"notes": ["Every transition is moved up by 0.51 eV, which makes the least direct gap 2.11 eV, as in HSE06. That is also its band gap.", "The transition across r²SCAN's least direct gap, at the zone-boundary point k = (0, 0, 1), is forbidden or nearly so: its Kane energy 2|p|²/m is under 0.01 eV. The first transition at that point whose mean Kane energy is 1 eV or more lies 1.55 eV higher.", "Direct absorption that is under 1 per μm, but can still matter in a thick piece, begins at the least direct gap of 2.11 eV.", "Some polarisation reaches 1 per μm at 2.38 eV, and at 2.47 eV all of them do, a spread of 0.09 eV. By axis, it is first reached at 2.38 eV across c and 2.47 eV along c.", "Up to 9 eV, the mean ε₂, smoothed, has a peak of 9.7 at 5.8 eV.", "The mean index rises by 0.2373 from 656 to 486 nm, for an Abbe number of 7.5, which doesn't count, since the crystal absorbs at or near those wavelengths.", "Sunlight (AM1.5G) offers 12.3 mA/cm² above the band gap of 2.11 eV, of which a film 500 nm thick on a mirror, with no reflection at its front, absorbs 8.5. With only the radiative loss of a perfect absorber with that gap, a film's efficiency would be 14.0%.", "The remaining notes are on the crystal's structure and ground state.", "Without a U, the gap in r²SCAN of a compound with moments on an open d shell can be several times too narrow."]}, "run_times": {"this_property": ["Our DFT code, HSE06 single point with band energies (18 atoms, 16 k-points, bands at 3 k-points, spin-polarised): 3.8 min on 16 vCPUs (AMD EPYC).", "Our DFT code, r²SCAN single point with independent-particle optics, 2 runs (18 atoms, 5×5×5 k-mesh, spin-polarised): 49 s (1 k-point for the optics, 72 empty bands) and 8.0 min (121 empty bands) on 16 vCPUs (AMD EPYC).", "Together these used 3.4 vCPU-hours."]}}